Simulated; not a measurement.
{"formula": "Zr6NiAl2", "space_group": "P-62m", "property": "orbital make-up of the electronic states", "method": {"name": "r²SCAN, with Löwdin's projections of the states", "program": "our DFT code", "known_error": "In our tests on 61 crystals, our DFT code and VASP agreed within 0.05 eV on a centre and 1 point on a share nine times in ten, but another choice of orbitals often changes a share by 10 to 60% of itself, and typically moves a centre by 0.1 eV, or by 0.3 for an early metal's d and 0.7 for a metal's p."}, "notes": ["Our DFT code projects the states on free atoms' orbitals, made orthogonal by Löwdin's method, and our own script averages over energy, so counts and shares are approximate.", "A shell's centre is the mean energy of the middle 80% of its filled states, over all its element's atoms, and its marks are the means around their 10% and 90% points. Its count includes its share of the bonds, so a formally empty shell has one too.", "Energies are from the Fermi level, and states are counted down to −12 eV, or −17 for Zr 4d and Al 3p. A shell may have gaps between its marks, so its centre is a mean and needn't be a level. Weight in a distant band can pull a mark far out, and the centre too.", "Densities of states are of both spins, and are converged to about 5%, except beside narrow peaks and in dips. Those at the Fermi level are averaged over about 0.1 eV, so beside a steep edge they take in its tail.", "The rest of the states lies in shells that aren't named, such as most elements' outer s, or in no orbital, as between the atoms. Most metals' empty p shells aren't projected on, so their neighbours' counts and shares take in part of that weight."], "values": {"filled_shells": {"Zr 4d": {"electrons_per_atom": 3.1, "centre_eV": -1.46, "lower_mark_eV": -3.6, "upper_mark_eV": -0.2}, "Ni 3d": {"electrons_per_atom": 8.7, "centre_eV": -2.65, "lower_mark_eV": -3.2, "upper_mark_eV": -1.6}, "Al 3p": {"electrons_per_atom": 2.4, "centre_eV": -1.93, "lower_mark_eV": -4.2, "upper_mark_eV": -0.5}}, "states_at_the_fermi_level_per_eV_per_atom": 1.1, "mean_states_per_eV_per_atom_in_ranges_from_the_fermi_level": {"−1.5 to 0 eV": 1.16, "−0.3 to 0 eV": 1.22, "0 to 0.3 eV": 0.86, "0 to 1.5 eV": 0.84}, "shares_at_the_fermi_level_percent": {"Zr 4d": 73, "Al 3p": 9, "Ni 3d": 4, "the rest": 15}, "states_at_the_fermi_level_per_eV_per_atom_of_its_element": {"Zr 4d": 1.2, "Ni 3d": 0.35, "Al 3p": 0.43}}, "structure": {"cell": {"a": 7.92, "c": 3.363}, "sites": [["Zr", "3f", 0.4023, 0, 0], ["Zr", "3g", 0.7471, 0, 0.5], ["Ni", "1a", 0, 0, 0], ["Al", "2d", "1/3", "2/3", 0.5]], "relaxed_in": "r²SCAN", "starting_structure": "a calculated one from the Materials Project"}, "ground_state": {"method": "r²SCAN", "program": "our DFT code", "energy_above_hull_meV_per_atom": 6, "magnetic_order": "none"}, "notes_on_the_results": {"notes": ["Within 1.5 eV of the Fermi level the density of states, per eV and atom and averaged over about 0.1 eV, is highest (1.50) at −0.55 eV. It stays above half of that from −1.53 to +0.38 eV, which reaches beyond those 1.5 eV. Within 1.5 eV of the Fermi level it is lowest (0.63) at +0.70 eV."]}, "run_times": {"this_property": ["Our DFT code, r²SCAN single point with density of states (9 atoms, 275 k-points, 2,000-point k-mesh for the density of states): 20 s on 16 vCPUs (AMD EPYC)."]}}